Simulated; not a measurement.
{"formula": "K4Ti4OI12", "space_group": "Cm", "property": "Bader charges", "method": {"name": "r²SCAN+U+rVV10 (U = 1.4 eV on Ti), with Bader's analysis of the density", "program": "our DFT code", "known_error": "In our tests on over 100 crystals, our DFT code's and VASP's mean charges of an element differed by 0.01 e in the median, and by about 0.3 e at most, in perchlorates, where our DFT code's match a calculation with all the electrons."}, "notes": ["Sites are numbered by element in the order of the structure's list, and are given only where an element's atoms differ by 0.05 e or more.", "A Bader charge is not an oxidation state: in a salt it's usually smaller, and in an alloy it also counts how the atoms share the space.", "Our own script averages the atoms' charges, and gives any maximum of the density on a bond between two like atoms of a non-metal or metalloid to those atoms.", "The values leave out spin–orbit coupling.", "The remaining notes are on the crystal's structure and ground state.", "In our tests on five chlorides and bromides, the gap in r²SCAN with a U was up to 1.5 eV too narrow.", "r²SCAN+U+rVV10 can choose the wrong magnetic order, or give one to a crystal that really has none.", "A U can give moments to a compound with one d electron that really has none, as it does the metal SrVO₃, and VO₂, whose ions really pair.", "With a U, an order of the d orbitals can distort a crystal far more than it really does."], "caution": "The crystal's structure or ground state is in some doubt; see the notes after the results.", "values": {"mean_charges_e": {"K": 0.86, "Ti": 1.56, "O": -1.38, "I": -0.69}, "charges_of_unlike_sites_e": {"Ti1": 1.53, "Ti2": 1.57, "Ti3": 1.54, "Ti4": 1.58, "I1": -0.75, "I2": -0.73, "I3": -0.74, "I4": -0.74, "I5": -0.67, "I6": -0.66, "I7": -0.66, "I8": -0.68}, "mean_basin_volumes_Å3": {"K": 23.7, "Ti": 11.5, "O": 14.0, "I": 49.3}}, "structure": {"cell": {"a": 19.452, "b": 7.971, "c": 13.704, "beta": 134.72}, "sites": [["K", "2a", 0, 0, 0], ["K", "2a", 0.1644, 0, 0.5299], ["K", "2a", 0.3987, 0, 0.1646], ["K", "2a", 0.7651, 0, 0.3589], ["Ti", "2a", 0.4311, 0, 0.5854], ["Ti", "2a", 0.5523, 0, 0.878], ["Ti", "2a", 0.6174, 0, 0.6514], ["Ti", "2a", 0.7307, 0, 0.9394], ["O", "2a", 0.5868, 0, 0.7681], ["I", "2a", 0.225, 0, 0.3445], ["I", "2a", 0.5209, 0, 0.0554], ["I", "2a", 0.6438, 0, 0.4691], ["I", "2a", 0.9362, 0, 0.1825], ["I", "4b", 0.2002, 0.2518, 0.0568], ["I", "4b", 0.2632, 0.2523, 0.825], ["I", "4b", 0.4068, 0.25, 0.7062], ["I", "4b", 0.4661, 0.2465, 0.4727]], "relaxed_in": "r²SCAN+U+rVV10 (U = 1.4 eV on Ti)", "starting_structure": "a calculated one from the Materials Project"}, "ground_state": {"method": "r²SCAN+U+rVV10", "program": "our DFT code", "energy_above_hull_meV_per_atom": 32, "magnetic_order": "antiferromagnetic"}, "notes_on_the_results": {"notes": ["The remaining notes are on the crystal's structure and ground state.", "The crystal's relaxation began in space group I4/m with 21 atoms in the primitive cell, and didn't keep that symmetry.", "Against the structure on which the magnetic orders were first compared, the lowest one's relaxation shifts atoms by up to 0.11 Å."]}, "run_times": {"this_property": ["Our DFT code, r²SCAN+U+rVV10 single point with Bader charges (42 atoms, 36 k-points, spin-polarised): 22 min on 16 vCPUs (AMD EPYC)."]}}